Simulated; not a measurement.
{"formula": "BaSr4Te5", "space_group": "I4/mmm", "property": "refractive index and optical absorption", "method": {"name": "r²SCAN+rVV10 by independent particles, moved to HSE06's gap, without excitons, local fields, phonons or spin–orbit coupling", "program": "dft", "known_error": "In our tests on 54 crystals with direct gaps over 1.2 eV, it missed the refractive index measured below the gap by 3% on average, while Abbe numbers were about a quarter too high, and absorption near the edge was often only half the measured."}, "notes": ["If p, d or f levels of Te form a band edge, spin–orbit coupling mixes them, which can brighten a weak or forbidden transition, though not one that parity forbids, and can shrink the spread between polarisations.", "The onsets share the error of HSE06's gap. In our tests on 150 semiconductors to which it gave 1 to 4 eV, HSE06 missed the measured gap by 0.3 eV on average, and was up to about 1 eV too narrow in ionic ones.", "The remaining notes are on the crystal's structure and ground state.", "The gap in r²SCAN+rVV10 is typically 20 to 30% too narrow, by our tests.", "With spin–orbit coupling a gap in r²SCAN+rVV10 is usually too narrow, so it needn't be nearer the real one than the gap without."], "caution": "Some of these results are doubtful; see the notes after them.", "values": {"refractive_index_at_long_wavelengths": 2.33, "electronic_permittivity": 5.43, "refractive_index_at_589_nm": 2.51, "birefringence_at_long_wavelengths": 0.001, "birefringence_at_589_nm": 0.003, "abbe_number": null, "onset_of_direct_absorption_at_1_per_μm_eV": 2.93, "onset_above_band_gap_eV": 0.6, "onset_of_direct_absorption_at_10_per_μm_eV": 3.23, "direct_absorption_at_589_nm_per_μm": 0, "efficiency_of_an_ideal_solar_cell_0.5_μm_thick_by_direct_absorption_percent": 6.8}, "structure": {"cell": {"a": 4.773, "c": 33.679}, "sites": [["Ba", "2a", 0, 0, 0], ["Sr", "4e", 0, 0, 0.201], ["Sr", "4e", 0, 0, 0.3986], ["Te", "2b", 0, 0, 0.5], ["Te", "4e", 0, 0, 0.1026], ["Te", "4e", 0, 0, 0.2997]], "relaxed_in": "r²SCAN+rVV10", "starting_structure": "a calculated one from the Alexandria database"}, "ground_state": {"method": "r²SCAN+rVV10", "program": "dft", "energy_above_hull_meV_per_atom": 13, "magnetic_order": "none"}, "notes_on_the_results": {"notes": ["Every transition is moved up by 0.37 eV, which makes the least direct gap 2.36 eV, as in HSE06. The band gap in HSE06 is 2.33 eV, and without phonons nothing is absorbed between the two.", "The transition across r²SCAN+rVV10's least direct gap, at Γ, is weak: its Kane energy 2|p|²/m is 0.08 eV, as a mean over polarisations (0.12 across c and 0.00 along c). That is summed over the 3 transitions within about 0.03 eV of the lowest. The first transition at that point whose mean Kane energy is 1 eV or more lies 0.28 eV higher.", "Direct absorption that is under 1 per μm, but can still matter in a thick piece, begins at the least direct gap of 2.36 eV.", "Some polarisation reaches 1 per μm at 2.77 eV, and at 2.97 eV all of them do, a spread of 0.20 eV. By axis, it is first reached at 2.77 eV across c and 2.97 eV along c. In between, the strongest absorption falls back to 1.4 per μm, at 2.90 eV.", "Up to 9 eV, the mean ε₂, smoothed, has a peak of 9.1 at 5.7 eV.", "The mean index rises by 0.1794 from 656 to 486 nm, for an Abbe number of 8.4, which doesn't count, since the crystal absorbs at or near those wavelengths.", "Sunlight (AM1.5G) offers 8.4 mA/cm² above the band gap of 2.33 eV, of which a film 500 nm thick on a mirror, with no reflection at its front, absorbs 3.7. With only the radiative loss of a perfect absorber with that gap, a film's efficiency would be 6.8%.", "Spin–orbit coupling, which is left out, narrows the least direct gap by 0.30 eV, and may move the onsets by as much. The absorption at 589 nm could then be much stronger. A solar cell's efficiency could be far from this one."]}, "run_times": {"this_property": ["HSE06 single point with band energies (10 atoms, 25 k-points, bands at 3 k-points): 18 s on 16 vCPUs (AMD EPYC).", "r²SCAN+rVV10 single point with independent-particle optics, 2 runs (10 atoms, 49 k-points): 36 s (1 k-point for the optics, 47 empty bands) and 3.0 min (90 empty bands) on 4 vCPUs (AMD EPYC).", "Together these used 19 vCPU-minutes."]}}